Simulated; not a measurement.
{"formula": "CoAsO4", "space_group": "Imma", "property": "electric field gradients and quadrupole couplings", "method": {"name": "r²SCAN+U (U = 2.3 eV on Co)", "program": "dft", "known_error": "In our tests on 74 crystals, none a known magnet or with a U, 83 quadrupole couplings lay typically 10% from the measured ones, but small ones can be far off, and in four salts with nearly degenerate d orbitals Fe's Mössbauer splittings were mostly 1.6 to 3 times too large."}, "notes": ["The gradients are for atoms at rest. Vzz is the tensor's principal value of largest size. A coupling is the size of eQVzz/h, for the isotope's tabulated quadrupole moment Q (Stone, IAEA, INDC(NDS)-0833, 2021). A site's number counts its element's sites in the structure's order.", "The remaining notes are on the crystal's structure and ground state.", "In a compound of low-spin Fe, Co or Ni without moments, the gap in r²SCAN+U can be too wide as well as too narrow."], "caution": "Some of these results are doubtful; see the notes after them.", "structure": {"cell": {"a": 5.643, "b": 5.616, "c": 7.886}, "sites": [["Co", "4c", 0.25, 0.25, 0.25], ["As", "4a", 0, 0, 0], ["O", "8h", 0, 0.0236, 0.2282], ["O", "8i", 0.2238, 0.25, 0.0076]], "relaxed_in": "r²SCAN+U (U = 2.3 eV on Co)", "starting_structure": "a calculated one from the Alexandria database"}, "values": {"sites": {"Co": {"Vzz_1e21_V_per_m2": 2.31, "asymmetry": 0.07, "isotope": "59Co", "quadrupole_coupling_size_MHz": 23.5, "highest_NQR_line_MHz": 5.03}, "As": {"Vzz_1e21_V_per_m2": -10.7, "asymmetry": 0.44, "Vzz_axis": "at 13° to its shortest bond (to O)", "isotope": "75As", "quadrupole_coupling_size_MHz": 80.5, "highest_NQR_line_MHz": 41.6}, "O1": {"Vzz_1e21_V_per_m2": 8.31, "asymmetry": 0.85, "isotope": "17O", "quadrupole_coupling_size_MHz": 5.14, "highest_NQR_line_MHz": 1.39}, "O2": {"Vzz_1e21_V_per_m2": -8.09, "asymmetry": 0.74, "isotope": "17O", "quadrupole_coupling_size_MHz": 5.01, "highest_NQR_line_MHz": 1.38}}}, "ground_state": {"method": "r²SCAN+U", "program": "dft", "energy_above_hull_meV_per_atom": 86, "magnetic_order": "none"}, "notes_on_the_results": {"notes": ["By Löwdin's projections, As's p orbital along the axis of Vzz holds 0.69 electrons, and the two across it 0.65 each on average. These counts move charge from anions to cations, so they compare only between sites with like neighbours, and to about 0.03 electron. In our tests an imbalance of under 0.2 electron followed the gradient poorly.", "Where the asymmetry is near 1, Vzz's sign and axis say little.", "The remaining notes are on the crystal's structure and ground state.", "Another structure of this formula, one built by analogy with a form of RhAsO₄, in space group I4_1md, lies 57 meV per atom below the crystal."]}, "run_times": {"this_property": ["r²SCAN+U single point with electric field gradients (12 atoms, 300 k-points): 25 s on 4 vCPUs (Intel Xeon).", "r²SCAN+U single point (12 atoms, 300 k-points): 25 s on 4 vCPUs (Intel Xeon).", "Together these used 3.3 vCPU-minutes."]}}